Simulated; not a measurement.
{"formula": "LaS2", "space_group": "Pnma", "property": "point defect", "of": {"defect": "F on S's site", "site": ["S", "4c", 0.0995, 0.25, 0.6591]}, "method": {"name": "HSE06 supercell at one k-point, with the atoms held where r²SCAN left them after a search in PBEsol, and corrected for its size", "program": "VASP 6.6.1, with our DFT code for the band gap and the permittivities, and pydefect 0.10.1 for the correction"}, "notes": ["Charges from +1 to −1 were calculated, in a supercell of 96 atoms whose images lie 11.7 Å apart. There, at one mean-value k-point, away from Γ, VASP relaxed twelve defect structures with PBEsol, and then, with r²SCAN, the best at each charge that the defect held. A relaxation stops, often at its first step in the second functional, once it is predicted to gain under 4 meV more in the first or 8 meV in the second, and that gain is counted. One that runs out of steps may have up to 50 meV left. The size correction (after Kumagai and Oba) uses a static permittivity of 16.3 to 19.6 by axis. Of three sites it is on the one that is lowest at a charge of +1, by 0.07 and 0.16 eV in PBEsol. Its other charges were started only there, and on another site its levels may differ.", "Only the nearest neighbours are listed, so longer bonds may be left out."], "caution": "Some of these results are doubtful; see the notes after them.", "values": {"host_band_gap_eV": 1.3, "stable_charges": [1, -1], "transition_levels": [{"charges": "+1/-1", "above_valence_band_eV": 1.0, "below_conduction_band_eV": 0.3}]}, "structure": {"cell": {"a": 8.185, "b": 16.42, "c": 4.165}, "sites": [["La", "8d", 0.1301, 0.1116, 0.2161], ["S", "4c", 0.0995, 0.25, 0.6591], ["S", "4c", 0.3939, 0.25, 0.1432], ["S", "8d", 0.1255, 0.5672, 0.2378]], "relaxed_in": "r²SCAN", "starting_structure": "a calculated one from the Materials Project"}, "ground_state": {"method": "r²SCAN", "program": "our DFT code", "energy_above_hull_meV_per_atom": 0, "magnetic_order": "none"}, "notes_on_the_results": {"notes": ["VASP then ran HSE06 on three of the defect's structures and on the perfect cell, with the atoms held. Those are the states that were stable in r²SCAN or might become so, and the hybrid hasn't tested any other charge. The valence-band top is the perfect cell's highest level, moved by r²SCAN's step from its k-point to the true top, and the gap of 1.3 eV is HSE06's by our DFT code.", "As the Fermi level rises through the gap, the defect's charge goes from +1 to −1. (+1/−1) lies 1.00 eV above the valence-band top and 0.30 eV below the conduction-band bottom. It takes more than one electron at once (negative U), and there the charge 0 lies 0.25 eV higher.", "Counting from the valence-band top, the study from r²SCAN's energies, in the same gap, has (+1/−1) at 0.90 eV.", "At a charge of +1, it has 2 La at 2.41 Å and 2 S at 2.79 to 2.82 Å, where S had 1 S at 2.10 Å, and lies 0.7 Å off the site, and one S atom has moved 1.0 Å away from the defect's site. At a charge of −1, it has 2 La at 2.38 Å and 2 S at 2.49 to 2.79 Å, where S had 1 S at 2.10 Å, and lies 1.0 Å off the site.", "Much of the conduction-band bottom lies on La, whose 4f levels r²SCAN misplaces, so the defect's levels are less sure than usual.", "The remaining notes are on the crystal's structure and ground state.", "The crystal's relaxation began in space group Pna2_1 with 24 atoms in the primitive cell, and ended within 0.03 Å of the higher symmetry of space group Pnma.", "At its size, the gap in r²SCAN is typically 20 to 40% too narrow, by our tests, and can be under half the real one."], "on_the_method": {"known_error": "Twenty donors' levels were 0.13 eV from measured ones on average, but the eight deeper than 0.1 eV were 0.3 off and the worst 1.2."}}, "run_times": {"this_property": ["Our DFT code, r²SCAN single point (24 atoms, 16 k-points): 20 s on 4 vCPUs (AMD EPYC).", "Our DFT code, HSE06 single point with band energies (24 atoms, 30 k-points, bands at 1 k-point): 3.4 min on 32 vCPUs (AMD EPYC).", "Our DFT code, r²SCAN single point with band energies (24 atoms, 32 k-points, bands at 4 k-points): 36 s on 4 vCPUs (AMD EPYC).", "Our DFT code, r²SCAN DFPT Γ-point phonons, permittivity and Born charges with their ground state (24 atoms, 40 k-points, further k-points of its own for the field's response): 2.6 min on 16 vCPUs (AMD EPYC).", "pydefect, finite-size charge corrections, 13 runs: 2 to 3 s each on 4 vCPUs (AMD EPYC), summing to 34 s.", "Its runs, timed or not, include those on the perfect crystal, and the semilocal search for the defect's structures."]}}